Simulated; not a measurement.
{"formula": "V2WO6", "space_group": "P4_2/mnm", "property": "magnetic ground state among collinear orders", "method": {"name": "r²SCAN+U (U = 1 eV on V and 3 eV on W)", "program": "dft", "known_error": "On oxides and halides with a U in our tests, it told rightly whether a magnet has a net moment or is an antiferromagnet in 158 of 184, missed measured ordered moments by 0.3 μB on average, and gave an order to 10 of 11 that really have none."}, "notes": ["The moments are spins alone, and a site's is that within a sphere whose radius is about 0.4 of its atom's shortest bond.", "The values with spin–orbit coupling rest on a further run, with no atom moved and the spins started along c. All the others leave it out.", "In our tests on oxides, the gap in r²SCAN with a U missed measured ones by 0.5 eV on average, and was about as often too wide as too narrow."], "caution": "Some of these results are doubtful; see the notes after them.", "structure": {"cell": {"a": 4.627, "c": 8.962}, "sites": [["V", "4e", 0, 0, 0.3346], ["W", "2a", 0, 0, 0], ["O", "4f", 0.2924, 0.2924, 0], ["O", "8j", 0.3025, 0.3025, 0.3408]], "relaxed_in": "r²SCAN+U (U = 1 eV on V and 3 eV on W)", "starting_structure": "a measured one from the Crystallography Open Database"}, "values": {"magnetic_order": "antiferromagnetic", "kind_of_order_is_decided_in_this_method": true, "net_moment_μB_per_formula_unit": 0.0, "site_moments_μB": {"V": [1.51, -1.51]}, "with_spin_orbit": {"sizes_of_spin_moments_μB": {"V": 1.51}}, "without_it_on_the_same_k_points": {"sizes_of_spin_moments_μB": {"V": 1.51}}, "list_of_orders": [{"order": "the ground state's order (spins opposed in all of the V–V pairs at 3.01 Å and none at 3.59 Å)", "energy_meV_per_magnetic_atom": -16.8}, {"order": "spins opposed in all of the V–V pairs at 3.01 Å, half at 3.59 Å and all at 4.61 Å", "energy_meV_per_magnetic_atom": -1.4}, {"order": "spins opposed in all of the V–V pairs at 3.01 Å, half at 3.59 Å and half at 4.61 Å", "energy_meV_per_magnetic_atom": -1.1}, {"order": "parallel spins", "energy_meV_per_magnetic_atom": 0}]}, "ground_state": {"method": "r²SCAN+U", "program": "dft", "energy_above_hull_meV_per_atom": 0}, "notes_on_the_results": {"notes": ["By their coarse meshes of k-points, the list's energies can be several meV off.", "One compound that might be among its lowest competing phases, W₂₅O₇₃ (from the Materials Project, space group P2/c, with 196 atoms in its primitive cell), went uncalculated, so the energy above the hull may be too low.", "Spins are opposed in all of the V–V pairs at 2.97 Å and in none at 3.61 Å. The spins form (001) layers 1.5 to 3.0 Å apart, two up and two down.", "This is the lowest state found from 15 collinear starts. The list's distances and energies, per V, are from rougher runs with fewer k-points, on the structure relaxed from parallel spins. With the two compared states relaxed and with the full k-points, this state lies 20 meV per V below parallel spins. The list leaves out further states, from +8.3 up.", "The electrons with a U may settle in several states, and this is the lowest that a search found in this cell."]}}